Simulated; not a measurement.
{"material": "amorphous SiO₂/largely crystalline HfO₂ with an oxide layer of 75% Th and 25% Mg", "family": "dipole layers between amorphous silica and largely crystalline hafnia", "design": {"dopant": "Th", "codopant": "Mg", "share": 25}, "added_cations_1e14_per_cm2": {"Mg": 1.81, "Th": 5.44}, "method": "Learned potentials made this structure. NEP89 quenched the two films, and PET-MAD relaxed them, and then, with every mass set to 25 u, melted the middle of the stack at 5000 K, held it at 3200 K for 4.5 ps, cooled it to 1400 K in 9 ps and then to 100 K, and relaxed it. r²SCAN at 500 eV (PAW, Γ point, dipole correction) then relaxed it for up to 12 steps, towards 0.12 eV/Å. Atoms tagged 0 stayed where the potentials put them, and those tagged 2 moved as one body. The undoped stacks' and crystalline oxides' values were calculated beforehand in the DFT code, with the same PAW files. A threshold shift is the vacuum step of a blank, which is the same stack with a layer of HfO₂, less this stack's.", "check_against_measurements": "This method missed its check: for six elements, differences between mean shifts were 0.32 V off, where 0.25 was allowed and predicting no change gives 0.44. That supports a large change's direction, and not its size. The other quantities are unchecked. No measured shift was compared for Th.", "limits": "There is no silicon channel, gate metal or fixed charge, and the layer was put at the interface by hand. The potentials have no explicit long-range electrostatics. PET-MAD's energies favour large dipoles more than r²SCAN's do, so it probably exaggerates differences between layers. The slab's free faces can set its gap. The melt's height is fixed by an assumed volume for each oxide, which the added thickness mostly repeats.", "note": "This is one small glass. Its step scatters from glass to glass by 0.6 to 1.2 V, depending on the layer, so only the mean of many is a prediction. A state's shares are as the DFT code divides it among the atoms, and another division would give other shares.", "zero_of_the_shifts": "The blank only adds HfO₂ to HfO₂, which should shift nothing, yet its vacuum step lies 0.26 ± 0.05 V from that of the stack with no layer, for an unknown cause. So the zero of these shifts is unsure by about that much, and those from the blank were mostly more negative than the measured ones.", "threshold_shift_of_all_cells_V": {"mean": -0.426, "standard_error": 0.066, "cells": 126, "mean_from_the_stack_with_no_layer": -0.151}, "r2SCAN": {"vacuum_step_hafnia_less_silica_eV": -0.721, "slab_gap_eV": 4.305, "highest_filled_state_shares": {"O": 0.96, "Si": 0.0, "Hf": 0.04, "Th": 0.0, "Mg": 0.0}, "lowest_empty_state_shares": {"O": 0.48, "Si": 0.04, "Hf": 0.15, "Th": 0.32, "Mg": 0.01}, "threshold_shift_V": -0.509, "largest_force_left_eV_per_angstrom": 0.17, "dopants": {"Mg": {"effective_coordination_number": 3.89, "oxygen_bond_angstrom": 1.936, "share_of_its_oxygens_on_Si": 0.62, "share_of_its_oxygens_on_Hf": 0.38}, "Th": {"effective_coordination_number": 6.08, "oxygen_bond_angstrom": 2.368, "share_of_its_oxygens_on_Si": 0.29, "share_of_its_oxygens_on_Hf": 0.68}}, "Si_O_Si_bridges": 43, "oxygens_on_one_Si": 10, "O_O_bonds": 0}, "structure_from_the_learned_potentials": {"cell_angstrom": [10.5, 10.5, 29.0], "elements": "O Si O O Si Si O O O O O Si O Si O Si O O Si O O O O Si Si O Si O Si O Si O O O Si Si O O Si O O O Si O Si O Si Si Si O O O Si Si O O O Si O O O O O O O Si O O O O O O O O O Hf Hf O O O O O O O O Hf O O O O O O O Hf O O O O O O Hf Hf O O O O Hf O Hf Hf O O O Hf Hf O O O O Hf O O O Hf O Hf O O O Hf Hf Hf O Hf O Hf O Hf Hf Hf Hf O O Hf Th O O O O Mg Mg O O Th Th Th O O Th O O O Th O O O", "tags": "1000001100100110001011011011110010101011100100010011000011100010000010102122111222221221122212122111122111111221111212211121222222222211112211111111111111111111111111", "positions_angstrom": [[8.308, 9.471, 9.746], [5.124, 1.172, 6.334], [5.323, 3.706, 8.672], [8.865, 1.651, 6.037], [7.66, 2.62, 6.556], [10.136, 1.412, 7.007], [6.404, 9.743, 14.425], [3.345, 0.287, 10.682], [8.237, 4.099, 6.303], [4.528, 6.225, 8.678], [0.085, 8.406, 12.359], [8.641, 9.618, 8.164], [7.549, 8.554, 5.312], [3.095, 0.766, 12.207], [2.051, 4.642, 12.424], [0.167, 6.698, 8.698], [8.772, 8.165, 7.462], [3.753, 8.69, 9.139], [2.697, 9.872, 9.511], [9.89, 0.076, 7.885], [7.923, 3.207, 12.468], [4.358, 0.198, 13.107], [0.75, 8.021, 7.902], [9.155, 8.245, 13.058], [0.971, 8.078, 11.042], [2.434, 0.303, 8.198], [7.18, 8.878, 10.741], [5.058, 8.017, 12.929], [2.316, 3.648, 11.19], [3.287, 4.271, 10.05], [5.025, 7.752, 8.723], [9.002, 6.321, 5.494], [6.544, 2.195, 10.431], [10.246, 2.674, 8.036], [8.039, 2.717, 10.909], [6.013, 2.256, 8.869], [3.073, 2.418, 12.063], [3.163, 4.462, 7.275], [10.07, 2.844, 9.676], [8.916, 6.793, 13.794], [6.378, 9.948, 11.659], [3.552, 1.296, 5.954], [1.809, 5.321, 6.972], [2.349, 7.429, 11.386], [9.44, 5.14, 6.522], [1.423, 5.681, 8.525], [2.34, 0.419, 6.588], [8.257, 3.454, 14.048], [8.935, 7.883, 5.853], [7.305, 10.165, 7.439], [1.275, 9.397, 10.124], [8.152, 3.058, 17.447], [4.047, 4.688, 8.667], [1.264, 8.144, 6.353], [5.156, 1.198, 7.972], [0.493, 4.634, 6.252], [6.185, 7.917, 9.878], [5.542, 9.576, 13.054], [9.241, 1.646, 10.51], [9.471, 5.82, 7.999], [0.996, 1.225, 6.182], [10.416, 8.448, 5.449], [8.548, 2.063, 14.828], [2.024, 6.709, 6.106], [6.22, 2.295, 5.844], [6.49, 9.203, 6.391], [7.465, 2.416, 8.16], [5.609, 8.139, 7.247], [10.401, 7.13, 10.199], [2.268, 9.375, 6.065], [0.993, 3.1, 10.399], [5.518, 10.246, 5.656], [4.227, 4.98, 23.638], [2.647, 6.629, 17.788], [6.712, 10.229, 21.87], [8.187, 3.229, 23.257], [9.161, 6.772, 19.516], [5.313, 10.367, 18.011], [1.146, 8.428, 16.185], [1.462, 3.226, 21.871], [4.229, 8.478, 23.634], [6.709, 3.23, 21.874], [9.434, 3.238, 21.67], [4.23, 1.479, 23.635], [0.047, 8.452, 20.038], [5.597, 4.98, 22.165], [4.187, 10.231, 21.677], [2.561, 3.206, 18.109], [2.901, 1.413, 19.826], [1.462, 6.726, 21.874], [1.787, 1.474, 23.685], [9.482, 1.481, 23.623], [8.358, 6.406, 16.711], [0.348, 4.976, 22.156], [0.04, 10.213, 18.174], [7.041, 8.48, 23.686], [1.786, 4.974, 23.686], [0.053, 3.195, 18.236], [2.812, 8.462, 19.599], [5.422, 1.503, 20.002], [9.084, 3.306, 19.568], [0.351, 8.475, 22.154], [4.183, 6.731, 21.679], [5.296, 6.89, 17.847], [7.553, 0.204, 16.846], [8.072, 5.064, 19.267], [6.592, 1.472, 18.188], [0.121, 6.731, 18.097], [4.018, 10.167, 19.566], [0.352, 1.475, 22.153], [7.042, 1.478, 23.684], [9.623, 4.217, 14.56], [2.462, 6.296, 14.65], [9.212, 10.138, 19.603], [4.078, 3.264, 19.548], [1.787, 8.477, 23.685], [8.138, 8.481, 19.033], [6.711, 6.729, 21.875], [1.464, 10.227, 21.868], [1.422, 4.918, 18.43], [0.833, 4.624, 16.349], [2.855, 5.048, 19.81], [9.48, 4.981, 23.63], [9.938, 2.99, 16.252], [9.482, 8.478, 23.626], [8.188, 6.727, 23.258], [4.182, 3.234, 21.68], [9.434, 6.73, 21.669], [7.04, 4.979, 23.688], [2.932, 3.225, 23.264], [8.188, 10.228, 23.255], [5.599, 1.478, 22.163], [9.438, 10.23, 21.669], [2.934, 10.225, 23.261], [5.271, 8.484, 20.087], [4.146, 6.745, 19.569], [3.374, 1.87, 15.2], [1.308, 8.55, 18.247], [2.934, 6.725, 23.264], [5.6, 8.48, 22.163], [1.403, 1.467, 18.457], [5.321, 4.994, 19.982], [4.106, 8.821, 15.946], [3.74, 6.826, 16.094], [6.462, 6.269, 13.39], [8.86, 3.919, 10.095], [2.537, 10.315, 17.824], [7.038, 4.34, 14.676], [4.622, 5.165, 13.175], [3.091, 6.396, 12.702], [8.049, 0.226, 14.904], [5.449, 3.097, 17.95], [7.93, 7.999, 11.922], [2.38, 10.426, 15.31], [10.336, 6.555, 15.607], [6.597, 4.997, 17.114], [5.9, 6.855, 15.401], [0.047, 4.965, 20.02], [3.151, 3.876, 14.482], [8.087, 1.411, 19.537], [4.352, 4.861, 16.085], [1.873, 0.288, 13.132], [6.356, 8.78, 16.762], [9.116, 9.34, 14.204], [0.779, 1.547, 16.291], [0.09, 1.465, 20.062]]}, "structure_after_r2SCAN": {"cell_angstrom": [10.5, 10.5, 29.0], "elements": "O Si O O Si Si O O O O O Si O Si O Si O O Si O O O O Si Si O Si O Si O Si O O O Si Si O O Si O O O Si O Si O Si Si Si O O O Si Si O O O Si O O O O O O O Si O O O O O O O O O Hf Hf O O O O O O O O Hf O O O O O O O Hf O O O O O O Hf Hf O O O O Hf O Hf Hf O O O Hf Hf O O O O Hf O O O Hf O Hf O O O Hf Hf Hf O Hf O Hf O Hf Hf Hf Hf O O Hf Th O O O O Mg Mg O O Th Th Th O O Th O O O Th O O O", "tags": "1000001100100110001011011011110010101011100100010011000011100010000010102122111222221221122212122111122111111221111212211121222222222211112211111111111111111111111111", "positions_angstrom": [[8.337, 9.463, 9.739], [5.124, 1.172, 6.334], [5.323, 3.706, 8.672], [8.865, 1.651, 6.037], [7.66, 2.62, 6.556], [10.136, 1.412, 7.007], [6.504, 9.822, 14.288], [3.421, 0.319, 10.579], [8.237, 4.099, 6.303], [4.528, 6.225, 8.678], [-0.079, 8.616, 12.277], [8.641, 9.618, 8.164], [7.549, 8.554, 5.312], [3.149, 0.762, 12.101], [1.896, 4.498, 12.373], [0.167, 6.698, 8.698], [8.772, 8.165, 7.462], [3.753, 8.69, 9.139], [2.71, 9.875, 9.491], [9.89, 0.076, 7.885], [7.847, 3.249, 12.335], [4.336, 0.048, 12.997], [0.75, 8.021, 7.902], [9.089, 8.053, 12.974], [0.904, 8.174, 11.058], [2.434, 0.303, 8.198], [7.179, 8.881, 10.696], [5.23, 7.98, 12.773], [2.332, 3.563, 11.155], [3.277, 4.307, 10.053], [5.025, 7.752, 8.723], [9.002, 6.321, 5.494], [6.54, 2.169, 10.407], [10.246, 2.674, 8.036], [8.046, 2.684, 10.832], [6.013, 2.256, 8.869], [3.209, 2.409, 11.982], [3.163, 4.462, 7.275], [10.108, 2.788, 9.67], [9.049, 6.494, 13.436], [6.418, 10.001, 11.567], [3.552, 1.296, 5.954], [1.809, 5.321, 6.972], [2.238, 7.532, 11.554], [9.44, 5.14, 6.522], [1.423, 5.681, 8.525], [2.34, 0.419, 6.588], [8.231, 3.361, 13.906], [8.935, 7.883, 5.853], [7.305, 10.165, 7.439], [1.282, 9.433, 10.1], [8.226, 2.944, 17.113], [4.047, 4.688, 8.667], [1.264, 8.144, 6.353], [5.156, 1.198, 7.972], [0.493, 4.634, 6.252], [6.201, 7.912, 9.834], [5.626, 9.544, 12.967], [9.244, 1.602, 10.487], [9.471, 5.82, 7.999], [0.996, 1.225, 6.182], [10.416, 8.448, 5.449], [8.63, 1.916, 14.531], [2.024, 6.709, 6.106], [6.22, 2.295, 5.844], [6.49, 9.203, 6.391], [7.465, 2.416, 8.16], [5.609, 8.139, 7.247], [10.412, 7.151, 10.198], [2.268, 9.375, 6.065], [1.064, 2.949, 10.327], [5.518, 10.246, 5.656], [4.22, 4.878, 23.189], [2.736, 6.571, 17.448], [6.704, 10.127, 21.421], [8.179, 3.127, 22.808], [9.124, 6.675, 18.896], [5.446, 10.234, 17.59], [1.205, 8.387, 15.825], [1.454, 3.124, 21.422], [4.222, 8.376, 23.185], [6.701, 3.128, 21.426], [9.427, 3.136, 21.221], [4.222, 1.377, 23.186], [0.021, 8.339, 19.547], [5.589, 4.878, 21.716], [4.18, 10.129, 21.228], [2.639, 3.121, 17.65], [2.933, 1.334, 19.418], [1.454, 6.624, 21.424], [1.78, 1.372, 23.236], [9.474, 1.379, 23.174], [8.343, 6.538, 16.78], [0.341, 4.874, 21.707], [0.141, 10.152, 17.753], [7.034, 8.378, 23.237], [1.779, 4.872, 23.237], [0.146, 3.097, 17.851], [2.831, 8.386, 19.254], [5.433, 1.374, 19.573], [9.128, 3.198, 19.163], [0.344, 8.373, 21.705], [4.176, 6.629, 21.23], [5.352, 6.815, 17.49], [7.886, 0.041, 16.741], [8.067, 4.919, 18.932], [6.67, 1.342, 17.834], [0.25, 6.61, 17.636], [4.091, 10.072, 19.12], [0.344, 1.373, 21.704], [7.035, 1.376, 23.236], [9.588, 4.146, 14.367], [2.374, 6.257, 14.509], [9.23, 10.082, 19.124], [4.11, 3.15, 19.107], [1.78, 8.375, 23.236], [8.095, 8.448, 18.67], [6.703, 6.627, 21.426], [1.457, 10.125, 21.419], [1.485, 4.83, 18.06], [0.964, 4.489, 15.947], [2.875, 4.92, 19.439], [9.473, 4.879, 23.182], [10.038, 2.861, 15.917], [9.474, 8.376, 23.177], [8.18, 6.625, 22.809], [4.174, 3.132, 21.231], [9.427, 6.628, 21.22], [7.032, 4.877, 23.239], [2.925, 3.123, 22.815], [8.181, 10.126, 22.806], [5.592, 1.376, 21.714], [9.43, 10.128, 21.22], [2.927, 10.123, 22.812], [5.296, 8.388, 19.636], [4.143, 6.666, 19.154], [3.631, 1.728, 15.018], [1.361, 8.461, 17.898], [2.926, 6.623, 22.815], [5.592, 8.378, 21.714], [1.466, 1.371, 18.067], [5.348, 4.89, 19.47], [4.231, 8.702, 15.586], [3.882, 6.756, 15.762], [6.403, 6.054, 13.087], [8.907, 3.88, 10.051], [2.64, 10.207, 17.467], [7.006, 4.185, 14.56], [4.499, 5.118, 13.079], [2.901, 6.181, 12.59], [8.244, 0.072, 14.777], [5.505, 2.942, 17.554], [7.874, 7.955, 11.855], [2.6, 10.272, 15.056], [10.507, 6.512, 15.26], [6.606, 4.857, 16.922], [6.054, 6.718, 15.106], [0.056, 4.889, 19.562], [3.019, 3.68, 14.55], [8.095, 1.343, 19.244], [4.378, 4.771, 15.892], [1.865, 0.341, 12.943], [6.661, 8.566, 16.557], [8.974, 8.826, 14.381], [0.948, 1.504, 15.859], [0.111, 1.372, 19.62]]}, "run_times": ["melt and quench of 2 cells with the learned potential PET-MAD, 64 runs (166 atoms): 3,061 to 6,061 s each on 4 vCPUs (AMD EPYC, Intel Xeon).", "r²SCAN relaxation, 127 runs (166 atoms): 162 to 914 s each on 16 vCPUs (AMD EPYC, Intel Xeon).", "HSE06 single point, 4 runs (166 atoms): 492 to 948 s each on 16 vCPUs (AMD EPYC, Intel Xeon)."]}